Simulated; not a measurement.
{"material": "PdCu on SiGe(110)", "family": "metallic compounds on silicon and germanium", "design": {"semiconductor": "SiGe", "face": "(110)", "contact": "PdCu"}, "name": "PdCu on SiGe(110)", "semiconductor": "SiGe", "semiconductor_face": "(110)", "contact": "PdCu", "contact_structure": "relaxed from COD 9008813", "contact_space_group": "Pm-3m", "spin": "none, so any magnetic order is left out", "terminating_element": null, "segregated_element": null, "method": "Periodic cells of alternating semiconductor and contact, each with two interfaces and its own orientation of the contact, which takes the strain. The learned potential PET-MAD chose each cell's endings and arrangement. Our DFT code then relaxed all but the semiconductor's middle in r²SCAN (PAW, 480 eV). A barrier joins r²SCAN's Fermi level to the bulk's HSE06 band edges through the electrostatic potential in that middle, with spin–orbit coupling in the valence edge. It and the interface energy are means of the cell's two interfaces. The interface energy is against the bulk semiconductor and the strained contact, whose strain energy is the learned potential's, at the chemical potentials given, which are in the middle of any range that is left free, and against the pure element for any added atoms. That with no reservoir has each cell at the potentials that favour it least, of those that the two crystals allow. A relaxation has settled once its forces are under 0.12 eV/Å and the next step promises under 0.03 eV, or once they are under 0.35 eV/Å and two steps have gained under 0.03 eV.", "check_against_measurements": {"summary": "This method failed its comparison with measurements on such contacts. Against published barriers of 12 compound contacts on Si and Ge, half of them sputtered nitrides and most with one reading, it was 0.30 eV off (root mean square). The difference between two contacts was 0.36 eV off, which is worse than the 0.26 eV of predicting none, and had the right sign in only 7 of 18 pairs that differ by 0.2 eV or more. Three of the nitrides, including the worst miss, had an amorphous layer at the interface, which the calculation lacks, but it fails without them too. SiGe and interface energies are unchecked. So these values are this method's, and aren't known to be a real contact's.", "properties": {}}, "notes": ["every interface is clean and at 0 K; the search lets the outer 3 to 4 Å of each crystal mix, which for a reactive metal can take up most or all of the contact, as that may be only 11 Å thick", "the search is short and can miss the lowest arrangement, and the barriers have no image lowering or band bending", "the k-mesh is shifted to leave out the zone's centre, so states at a band's very edge aren't sampled; a negative barrier means that the Fermi level lies in the band, and its size is rough", "VASP supplied the band edges' small steps from the k-mesh to the true extrema, and the spin–orbit shift", "SiGe is an ordered crystal, which stands for the alloy with equal parts"], "caution": "Some of these results are doubtful; see the notes after them.", "electron_barrier_eV": 0.76, "hole_barrier_eV": 0.27, "hse06_band_gap_eV": 1.03, "interface_energy_J_per_m2": -0.8, "interface_energy_with_no_reservoir_J_per_m2": -0.64, "values_are": "means over the cells", "cells_without_a_result": 0, "barrier_standard_error_eV": 0.08, "barrier_standard_error_is": "from the 0.14 eV by which such a contact's cells usually scatter", "chemical_potentials_against_the_elements_eV": {"Si": 0.01, "Ge": 0.01, "Pd": -0.13, "Cu": -0.13}, "cells": [{"contact_face": "(100)", "contact_strains_percent": [-1.3, -7.0], "area_angstrom2": 65.2, "formula": "Cu32Ge38Pd43Si39", "electron_barrier_eV": 0.81, "hole_barrier_eV": 0.23, "interface_energy_J_per_m2": -0.95, "depth_of_the_deepest_atom_whose_bonding_differs_from_the_bulks_angstrom": 4.0, "k_mesh": [6, 2, 1], "largest_force_eV_per_angstrom": 0.088, "relaxation_settled": true, "thickest_mixed_layer_angstrom": 6.5, "contact_atoms": 75, "contact_atoms_over_3.6_angstrom_from_the_semiconductors": 16, "structure_from_the_learned_potential": {"lattice_angstrom": [[0.0, 5.545, 0.0], [-11.762, 0.0, 0.0], [1.665, -0.115, 38.702]], "species": ["Pd", "Pd", "Pd", "Pd", "Pd", "Pd", "Si", "Pd", "Si", "Si", "Cu", "Cu", "Cu", "Cu", "Cu", "Cu", "Pd", "Cu", "Pd", "Cu", "Pd", "Si", "Ge", "Ge", "Si", "Ge", "Pd", "Pd", "Pd", "Pd", "Pd", "Pd", "Ge", "Si", "Ge", "Pd", "Si", "Si", "Si", "Ge", "Ge", "Ge", "Si", "Si", "Si", "Ge", "Ge", "Ge", "Si", "Si", "Si", "Ge", "Ge", "Ge", "Si", "Si", "Si", "Ge", "Ge", "Ge", "Si", "Si", "Si", "Ge", "Ge", "Ge", "Si", "Si", "Si", "Ge", "Ge", "Ge", "Si", "Si", "Si", "Ge", "Ge", "Ge", "Si", "Si", "Si", "Ge", "Ge", "Ge", "Ge", "Ge", "Ge", "Si", "Si", "Si", "Pd", "Ge", "Si", "Pd", "Pd", "Ge", "Ge", "Pd", "Si", "Ge", "Pd", "Pd", "Si", "Pd", "Ge", "Pd", "Pd", "Cu", "Ge", "Cu", "Pd", "Si", "Cu", "Cu", "Cu", "Cu", "Cu", "Cu", "Si", "Si", "Pd", "Pd", "Pd", "Pd", "Pd", "Pd", "Pd", "Pd", "Cu", "Cu", "Cu", "Cu", "Cu", "Cu", "Cu", "Cu", "Pd", "Pd", "Pd", "Pd", "Pd", "Pd", "Pd", "Pd", "Cu", "Cu", "Cu", "Cu", "Cu", "Cu", "Cu", "Cu"], "cartesian_positions_angstrom": [[-11.084, 6.382, -16.02], [-8.343, 6.42, -15.696], [-11.058, 3.63, -16.003], [-8.256, 3.653, -15.59], [-5.384, 3.591, -15.738], [-5.462, 6.43, -15.823], [-2.906, 3.744, -15.593], [-2.693, 6.675, -15.395], [-0.603, 2.189, -14.647], [-6.778, 5.103, -14.42], [-10.154, 5.026, -14.006], [-9.836, 2.395, -14.046], [-0.879, 4.976, -14.452], [-7.029, 2.019, -13.783], [-4.297, 4.89, -13.814], [-4.54, 1.904, -13.61], [-2.258, 3.146, -13.25], [-2.413, 6.055, -12.845], [-11.65, 1.278, -12.533], [-6.001, 5.882, -12.142], [-8.175, 4.144, -12.635], [-10.484, 3.395, -11.87], [-8.994, 0.9, -12.33], [-5.651, 3.501, -12.144], [-0.824, 4.563, -11.872], [-3.494, 1.91, -11.236], [-3.52, 4.424, -11.073], [-7.355, 2.164, -10.912], [-10.157, 1.522, -10.134], [-1.227, 2.592, -10.365], [-9.199, 4.182, -9.958], [-6.083, 4.468, -9.724], [-12.242, 5.725, -9.717], [-5.43, 1.217, -9.715], [-8.065, 0.685, -9.031], [-2.926, 0.762, -9.108], [-5.736, 2.704, -7.898], [-2.013, 2.713, -7.972], [-9.845, 2.668, -8.023], [-3.862, 4.265, -7.948], [-0.036, 4.117, -7.826], [-7.804, 3.987, -7.699], [-0.02, -0.002, -5.885], [-7.841, 0.02, -5.89], [-3.903, -0.011, -5.898], [-1.964, 1.406, -5.912], [-9.823, 1.396, -5.92], [-5.845, 1.377, -5.865], [-9.802, 2.772, -3.921], [-5.881, 2.772, -3.921], [-1.96, 2.772, -3.921], [0.0, 4.158, -3.921], [-7.841, 4.158, -3.921], [-3.921, 4.158, -3.921], [-7.841, 0.0, -1.96], [-3.921, 0.0, -1.96], [0.0, 0.0, -1.96], [-9.802, 1.386, -1.96], [-5.881, 1.386, -1.96], [-1.96, 1.386, -1.96], [-5.881, 2.772, 0.0], [-1.96, 2.772, 0.0], [-9.802, 2.772, 0.0], [-7.841, 4.158, 0.0], [-3.921, 4.158, 0.0], [0.0, 4.158, 0.0], [-3.921, 0.0, 1.96], [0.0, 0.0, 1.96], [-7.841, 0.0, 1.96], [-5.881, 1.386, 1.96], [-1.96, 1.386, 1.96], [-9.802, 1.386, 1.96], [-1.96, 2.772, 3.921], [-9.802, 2.772, 3.921], [-5.881, 2.772, 3.921], [-3.921, 4.158, 3.921], [0.0, 4.158, 3.921], [-7.841, 4.158, 3.921], [-0.014, 0.064, 5.832], [-7.856, -0.018, 5.858], [-3.915, 0.007, 5.899], [-1.972, 1.447, 5.972], [-9.8, 1.382, 5.869], [-5.886, 1.37, 5.909], [-7.888, 3.99, 7.692], [0.066, 4.226, 7.746], [-3.94, 4.148, 7.837], [-5.881, 2.679, 7.948], [-1.903, 2.828, 8.036], [-9.898, 2.611, 7.949], [0.974, 0.626, 9.294], [-7.982, 0.096, 9.488], [-4.425, 5.361, 9.888], [-6.03, 1.627, 10.096], [-8.83, 2.32, 10.248], [-0.93, 4.672, 10.272], [-10.142, 4.417, 10.989], [-1.367, 2.092, 10.24], [-5.496, 3.821, 11.267], [-3.653, 2.13, 11.049], [-7.802, 4.506, 11.744], [-2.76, 5.412, 11.703], [-10.979, 1.932, 11.372], [-5.452, 0.237, 12.797], [-7.583, 1.496, 12.356], [-0.198, 3.789, 12.757], [-9.859, 0.49, 13.068], [-0.721, 0.968, 12.94], [-9.466, 3.583, 13.761], [-6.399, 3.388, 13.541], [-3.839, 3.416, 13.272], [-3.377, 1.092, 13.716], [-5.32, 1.884, 14.96], [-1.898, 4.929, 14.489], [-7.782, 5.105, 14.626], [-11.116, 2.123, 14.716], [-1.78, 2.42, 14.632], [-7.98, 2.004, 14.757], [-5.285, 4.932, 15.224], [-11.276, 5.124, 15.0], [-3.42, 0.749, 16.147], [-3.569, 3.545, 16.128], [-9.561, 3.585, 16.294], [-6.708, 3.503, 16.514], [-9.581, 0.757, 16.292], [-0.712, 0.865, 16.56], [-0.652, 3.636, 16.517], [-6.753, 0.725, 16.689], [-10.915, 4.985, 18.135], [-8.339, 4.92, 18.212], [-4.89, 4.938, 17.91], [-2.293, 4.94, 18.057], [-10.909, 2.194, 18.108], [-8.353, 2.167, 18.199], [-4.889, 2.133, 17.882], [-2.307, 2.223, 18.057], [-9.711, 3.567, 19.937], [-6.496, 3.531, 19.38], [-3.685, 3.563, 19.745], [-0.752, 3.59, 19.608], [-9.712, 0.784, 19.959], [-6.502, 0.77, 19.452], [-3.68, 0.79, 19.766], [-0.763, 0.809, 19.637], [-11.417, 4.891, 21.624], [-7.828, 4.89, 21.12], [-5.259, 4.891, 21.262], [-2.164, 4.97, 21.367], [-11.343, 2.241, 21.516], [-7.84, 2.182, 21.121], [-5.274, 2.187, 21.274], [-2.153, 2.218, 21.309]]}, "structure_relaxed_in_r2scan": {"lattice_angstrom": [[0.0, 5.545, 0.0], [-11.762, 0.0, 0.0], [1.704, -0.087, 38.638]], "species": ["Pd", "Pd", "Pd", "Pd", "Pd", "Pd", "Si", "Pd", "Si", "Si", "Cu", "Cu", "Cu", "Cu", "Cu", "Cu", "Pd", "Cu", "Pd", "Cu", "Pd", "Si", "Ge", "Ge", "Si", "Ge", "Pd", "Pd", "Pd", "Pd", "Pd", "Pd", "Ge", "Si", "Ge", "Pd", "Si", "Si", "Si", "Ge", "Ge", "Ge", "Si", "Si", "Si", "Ge", "Ge", "Ge", "Si", "Si", "Si", "Ge", "Ge", "Ge", "Si", "Si", "Si", "Ge", "Ge", "Ge", "Si", "Si", "Si", "Ge", "Ge", "Ge", "Si", "Si", "Si", "Ge", "Ge", "Ge", "Si", "Si", "Si", "Ge", "Ge", "Ge", "Si", "Si", "Si", "Ge", "Ge", "Ge", "Ge", "Ge", "Ge", "Si", "Si", "Si", "Pd", "Ge", "Si", "Pd", "Pd", "Ge", "Ge", "Pd", "Si", "Ge", "Pd", "Pd", "Si", "Pd", "Ge", "Pd", "Pd", "Cu", "Ge", "Cu", "Pd", "Si", "Cu", "Cu", "Cu", "Cu", "Cu", "Cu", "Si", "Si", "Pd", "Pd", "Pd", "Pd", "Pd", "Pd", "Pd", "Pd", "Cu", "Cu", "Cu", "Cu", "Cu", "Cu", "Cu", "Cu", "Pd", "Pd", "Pd", "Pd", "Pd", "Pd", "Pd", "Pd", "Cu", "Cu", "Cu", "Cu", "Cu", "Cu", "Cu", "Cu"], "cartesian_positions_angstrom": [[-11.157, 6.358, -15.986], [-8.381, 6.388, -15.609], [-11.12, 3.61, -15.97], [-8.266, 3.623, -15.555], [-5.366, 3.575, -15.753], [-5.443, 6.406, -15.833], [-2.884, 3.725, -15.603], [-2.651, 6.653, -15.396], [-0.583, 2.169, -14.581], [-6.759, 5.074, -14.451], [-10.16, 4.997, -13.986], [-9.879, 2.375, -14.03], [-0.876, 4.944, -14.393], [-6.982, 2.023, -13.816], [-4.296, 4.881, -13.817], [-4.527, 1.892, -13.634], [-2.269, 3.125, -13.236], [-2.391, 6.053, -12.838], [-11.646, 1.246, -12.478], [-5.981, 5.889, -12.116], [-8.168, 4.127, -12.666], [-10.474, 3.383, -11.838], [-8.943, 0.898, -12.324], [-5.656, 3.506, -12.167], [-0.826, 4.546, -11.819], [-3.546, 1.854, -11.228], [-3.528, 4.406, -11.052], [-7.319, 2.197, -10.905], [-10.075, 1.542, -10.094], [-1.276, 2.572, -10.379], [-9.132, 4.217, -10.005], [-6.056, 4.478, -9.707], [-12.117, 5.77, -9.687], [-5.39, 1.2, -9.665], [-7.97, 0.682, -8.999], [-2.887, 0.75, -9.074], [-5.751, 2.69, -7.874], [-2.02, 2.73, -7.979], [-9.913, 2.724, -8.023], [-3.894, 4.246, -7.954], [-0.089, 4.154, -7.791], [-7.84, 3.96, -7.719], [-0.028, 0.013, -5.857], [-7.858, 0.021, -5.899], [-3.91, -0.018, -5.898], [-1.98, 1.41, -5.919], [-9.832, 1.414, -5.93], [-5.858, 1.367, -5.853], [-9.802, 2.772, -3.921], [-5.881, 2.772, -3.921], [-1.96, 2.772, -3.921], [0.0, 4.158, -3.921], [-7.841, 4.158, -3.921], [-3.921, 4.158, -3.921], [-7.841, 0.0, -1.96], [-3.921, 0.0, -1.96], [0.0, 0.0, -1.96], [-9.802, 1.386, -1.96], [-5.881, 1.386, -1.96], [-1.96, 1.386, -1.96], [-5.881, 2.772, 0.0], [-1.96, 2.772, 0.0], [-9.802, 2.772, 0.0], [-7.841, 4.158, 0.0], [-3.921, 4.158, 0.0], [0.0, 4.158, 0.0], [-3.921, 0.0, 1.96], [0.0, 0.0, 1.96], [-7.841, 0.0, 1.96], [-5.881, 1.386, 1.96], [-1.96, 1.386, 1.96], [-9.802, 1.386, 1.96], [-1.96, 2.772, 3.921], [-9.802, 2.772, 3.921], [-5.881, 2.772, 3.921], [-3.921, 4.158, 3.921], [0.0, 4.158, 3.921], [-7.841, 4.158, 3.921], [-0.01, 0.061, 5.83], [-7.848, -0.01, 5.843], [-3.917, -0.005, 5.895], [-1.97, 1.439, 5.976], [-9.796, 1.388, 5.87], [-5.88, 1.377, 5.91], [-7.885, 4.001, 7.694], [0.056, 4.207, 7.743], [-3.927, 4.139, 7.839], [-5.885, 2.677, 7.947], [-1.9, 2.814, 8.042], [-9.897, 2.621, 7.938], [0.918, 0.628, 9.272], [-8.037, 0.108, 9.474], [-4.482, 5.364, 9.854], [-6.128, 1.612, 10.092], [-8.9, 2.354, 10.187], [-0.925, 4.698, 10.287], [-10.169, 4.433, 11.026], [-1.391, 2.07, 10.278], [-5.442, 3.82, 11.293], [-3.741, 2.059, 10.981], [-7.775, 4.478, 11.727], [-2.803, 5.378, 11.708], [-10.987, 1.991, 11.392], [-5.484, 0.237, 12.873], [-7.619, 1.529, 12.346], [-0.264, 3.827, 12.82], [-9.89, 0.501, 13.056], [-0.776, 0.976, 12.921], [-9.427, 3.545, 13.676], [-6.38, 3.418, 13.568], [-3.812, 3.367, 13.259], [-3.354, 1.05, 13.728], [-5.284, 1.914, 14.963], [-1.896, 4.94, 14.566], [-7.8, 5.103, 14.647], [-11.128, 2.13, 14.719], [-1.8, 2.398, 14.684], [-7.929, 2.009, 14.766], [-5.288, 4.943, 15.264], [-11.248, 5.073, 15.062], [-3.45, 0.749, 16.183], [-3.593, 3.549, 16.154], [-9.548, 3.581, 16.227], [-6.674, 3.505, 16.507], [-9.57, 0.767, 16.261], [-0.702, 0.859, 16.571], [-0.66, 3.619, 16.546], [-6.704, 0.737, 16.672], [-10.876, 4.972, 18.098], [-8.31, 4.918, 18.148], [-4.905, 4.929, 17.962], [-2.3, 4.948, 18.069], [-10.868, 2.194, 18.078], [-8.328, 2.169, 18.149], [-4.907, 2.144, 17.929], [-2.325, 2.198, 18.079], [-9.654, 3.568, 19.888], [-6.528, 3.532, 19.406], [-3.68, 3.561, 19.765], [-0.728, 3.579, 19.552], [-9.66, 0.774, 19.901], [-6.529, 0.77, 19.457], [-3.673, 0.791, 19.776], [-0.726, 0.796, 19.586], [-11.374, 4.881, 21.533], [-7.823, 4.903, 21.137], [-5.271, 4.906, 21.245], [-2.119, 4.967, 21.299], [-11.293, 2.232, 21.421], [-7.85, 2.167, 21.136], [-5.287, 2.174, 21.261], [-2.098, 2.208, 21.241]]}}, {"contact_face": "(100)", "contact_strains_percent": [5.2, -7.0], "area_angstrom2": 87.0, "formula": "Cu40Ge52Pd51Si56", "electron_barrier_eV": 0.76, "hole_barrier_eV": 0.28, "interface_energy_J_per_m2": -0.78, "depth_of_the_deepest_atom_whose_bonding_differs_from_the_bulks_angstrom": 5.9, "k_mesh": [6, 2, 1], "largest_force_eV_per_angstrom": 0.059, "relaxation_settled": true, "thickest_mixed_layer_angstrom": 8.1, "contact_atoms": 91, "contact_atoms_over_3.6_angstrom_from_the_semiconductors": 22, "structure_from_the_learned_potential": {"lattice_angstrom": [[0.0, 5.545, 0.0], [-15.682, 0.0, 0.0], [1.11, -1.195, 38.573]], "species": ["Si", "Cu", "Pd", "Pd", "Pd", "Pd", "Pd", "Pd", "Pd", "Pd", "Si", "Si", "Cu", "Si", "Cu", "Ge", "Si", "Cu", "Cu", "Pd", "Cu", "Cu", "Cu", "Cu", "Pd", "Pd", "Pd", "Cu", "Ge", "Si", "Si", "Si", "Pd", "Cu", "Pd", "Ge", "Ge", "Ge", "Pd", "Pd", "Pd", "Ge", "Pd", "Si", "Pd", "Ge", "Ge", "Si", "Pd", "Si", "Si", "Ge", "Ge", "Ge", "Ge", "Si", "Si", "Si", "Si", "Ge", "Ge", "Ge", "Ge", "Si", "Si", "Si", "Si", "Ge", "Ge", "Ge", "Ge", "Si", "Si", "Si", "Si", "Ge", "Ge", "Ge", "Ge", "Si", "Si", "Si", "Si", "Ge", "Ge", "Ge", "Ge", "Si", "Si", "Si", "Si", "Ge", "Ge", "Ge", "Ge", "Si", "Si", "Si", "Si", "Ge", "Ge", "Ge", "Ge", "Si", "Si", "Si", "Si", "Ge", "Ge", "Ge", "Ge", "Si", "Si", "Ge", "Ge", "Ge", "Si", "Ge", "Si", "Ge", "Ge", "Si", "Si", "Ge", "Si", "Si", "Ge", "Ge", "Ge", "Pd", "Ge", "Pd", "Pd", "Pd", "Pd", "Pd", "Pd", "Pd", "Ge", "Si", "Pd", "Si", "Pd", "Pd", "Si", "Cu", "Si", "Si", "Si", "Cu", "Cu", "Cu", "Cu", "Cu", "Cu", "Cu", "Cu", "Si", "Si", "Pd", "Pd", "Pd", "Pd", "Pd", "Pd", "Pd", "Pd", "Pd", "Pd", "Cu", "Cu", "Cu", "Cu", "Cu", "Cu", "Cu", "Cu", "Cu", "Cu", "Pd", "Pd", "Pd", "Pd", "Pd", "Pd", "Pd", "Pd", "Pd", "Pd", "Cu", "Cu", "Cu", "Cu", "Cu", "Cu", "Cu", "Cu", "Cu", "Cu"], "cartesian_positions_angstrom": [[-1.762, 2.678, -16.044], [-4.645, 5.69, -15.956], [-8.197, 2.753, -16.032], [-11.008, 2.664, -15.793], [-4.613, 2.846, -15.689], [-13.944, 2.658, -15.512], [-1.883, 5.351, -15.579], [-8.192, 5.562, -15.899], [-11.062, 5.514, -15.616], [-13.952, 5.452, -15.313], [-6.482, 1.535, -14.818], [-9.531, 4.077, -14.566], [-0.323, 1.541, -14.328], [-12.42, 1.345, -14.116], [-6.178, 4.733, -14.346], [-15.718, 4.052, -14.326], [-3.665, 4.535, -14.139], [-2.882, 1.766, -14.049], [-12.299, 3.806, -13.89], [-7.92, 2.838, -13.313], [-10.47, 2.354, -13.087], [-8.202, 5.615, -13.255], [-10.703, 5.403, -12.863], [-14.202, 2.643, -12.694], [-1.585, 5.235, -12.763], [-5.223, 2.835, -12.915], [-13.312, 5.499, -12.263], [-1.186, 2.622, -12.243], [-6.028, 6.099, -12.082], [-3.256, 3.673, -11.811], [-11.952, 3.619, -11.508], [-15.352, 4.297, -11.355], [-3.509, 1.249, -11.471], [-9.426, 3.781, -11.312], [-15.359, 1.111, -10.892], [-9.143, 1.098, -11.308], [-7.027, 3.124, -10.978], [-12.923, 1.686, -10.27], [-11.095, 5.466, -10.054], [-5.01, 4.514, -10.453], [-1.746, 4.509, -10.033], [-1.788, 1.656, -9.822], [-13.811, 4.786, -9.503], [-9.666, 3.787, -8.953], [-7.099, 1.013, -9.531], [-4.482, 1.014, -9.148], [-9.53, 1.444, -8.6], [-6.024, 2.664, -7.957], [-15.535, 1.307, -8.043], [-13.539, 2.698, -8.089], [-2.004, 2.927, -7.832], [-11.736, 4.271, -7.842], [-15.633, 4.186, -7.877], [-7.621, 4.586, -8.002], [-4.068, 4.216, -7.899], [-11.733, 0.028, -5.86], [-7.826, 0.006, -5.828], [-3.977, 0.025, -5.892], [0.024, 0.015, -5.877], [-13.681, 1.424, -5.924], [-9.764, 1.371, -5.96], [-5.917, 1.435, -5.853], [-1.984, 1.394, -5.894], [-9.802, 2.772, -3.921], [-5.881, 2.772, -3.921], [-1.96, 2.772, -3.921], [-13.722, 2.772, -3.921], [-11.762, 4.158, -3.921], [-7.841, 4.158, -3.921], [-3.921, 4.158, -3.921], [0.0, 4.158, -3.921], [-7.841, 0.0, -1.96], [-3.921, 0.0, -1.96], [0.0, 0.0, -1.96], [-11.762, 0.0, -1.96], [-9.802, 1.386, -1.96], [-5.881, 1.386, -1.96], [-1.96, 1.386, -1.96], [-13.722, 1.386, -1.96], [-5.881, 2.772, 0.0], [-1.96, 2.772, 0.0], [-13.722, 2.772, 0.0], [-9.802, 2.772, 0.0], [-7.841, 4.158, 0.0], [-3.921, 4.158, 0.0], [0.0, 4.158, 0.0], [-11.762, 4.158, 0.0], [-3.921, 0.0, 1.96], [0.0, 0.0, 1.96], [-11.762, 0.0, 1.96], [-7.841, 0.0, 1.96], [-5.881, 1.386, 1.96], [-1.96, 1.386, 1.96], [-13.722, 1.386, 1.96], [-9.802, 1.386, 1.96], [-1.96, 2.772, 3.921], [-13.722, 2.772, 3.921], [-9.802, 2.772, 3.921], [-5.881, 2.772, 3.921], [-3.921, 4.158, 3.921], [0.0, 4.158, 3.921], [-11.762, 4.158, 3.921], [-7.841, 4.158, 3.921], [-0.009, 0.011, 5.872], [-11.772, -0.047, 5.931], [-7.841, 0.01, 5.877], [-3.917, -0.008, 5.909], [-1.974, 1.408, 5.912], [-13.715, 1.373, 5.882], [-9.818, 1.358, 5.846], [-5.866, 1.394, 5.887], [-9.785, 2.728, 7.792], [-5.877, 2.83, 7.829], [-7.853, 4.156, 7.822], [-15.689, 4.15, 7.809], [-11.76, 4.087, 7.917], [-13.737, 2.728, 7.866], [-3.924, 4.234, 7.942], [-1.989, 2.793, 7.903], [-9.781, 1.209, 9.642], [-6.012, 1.526, 9.811], [-15.719, 5.512, 9.797], [-7.759, 5.415, 9.885], [-13.681, 1.276, 9.802], [-3.993, 0.188, 9.926], [-11.746, 5.37, 9.984], [-1.929, 1.5, 9.97], [-9.457, 2.916, 11.428], [-15.85, 3.447, 11.138], [-6.986, 3.447, 11.231], [-4.71, 4.316, 11.772], [-13.646, 2.629, 11.879], [-5.024, 1.842, 12.294], [-2.447, 3.024, 12.034], [-8.804, 5.29, 12.216], [-11.512, 4.449, 12.23], [-14.42, 5.379, 12.188], [-2.701, 0.245, 12.327], [-11.537, 1.417, 12.483], [-7.308, 1.571, 12.831], [-9.422, 1.904, 13.85], [-0.845, 4.532, 13.362], [-0.43, 1.668, 13.378], [-6.293, 5.062, 13.654], [-3.397, 1.762, 14.079], [-3.881, 4.14, 14.128], [-13.356, 4.239, 13.969], [-13.694, 1.556, 14.041], [-9.793, 4.318, 14.193], [-5.764, 2.464, 14.739], [-11.623, 2.867, 14.853], [-11.601, 0.232, 14.784], [-1.82, 3.135, 15.099], [-8.269, 0.082, 15.325], [-1.948, 0.161, 15.091], [-15.11, 0.006, 15.113], [-15.054, 3.09, 15.219], [-5.14, 0.149, 15.631], [-8.346, 2.862, 15.809], [-3.54, 1.65, 16.524], [-13.165, 4.33, 16.397], [-13.282, 1.525, 16.375], [-6.624, 4.204, 16.712], [-10.196, 4.314, 16.626], [-3.512, 4.36, 16.753], [-10.142, 1.518, 16.66], [-0.6, 1.564, 16.889], [-6.741, 1.463, 16.893], [-0.647, 4.356, 17.043], [-14.501, 0.167, 18.209], [-11.881, 0.181, 18.124], [-8.482, 0.084, 18.226], [-5.074, 0.17, 18.295], [-2.14, 0.257, 18.489], [-14.506, 2.917, 18.194], [-11.875, 2.872, 18.1], [-8.488, 2.939, 18.264], [-5.079, 2.896, 18.293], [-2.126, 2.875, 18.486], [-13.16, 4.285, 19.89], [-10.277, 4.293, 19.52], [-6.764, 4.306, 19.694], [-3.7, 4.324, 19.885], [-0.327, 4.307, 19.837], [-13.134, 1.523, 19.953], [-10.221, 1.519, 19.584], [-6.82, 1.538, 19.727], [-3.749, 1.562, 19.946], [-0.277, 1.533, 19.889], [-14.574, 0.071, 21.646], [-11.532, 0.069, 21.32], [-8.615, 0.085, 20.968], [-5.281, 0.159, 21.333], [-1.998, 0.157, 21.199], [-14.557, 2.926, 21.605], [-11.51, 2.945, 21.355], [-8.63, 2.991, 20.981], [-5.28, 2.993, 21.412], [-2.02, 2.929, 21.184]]}, "structure_relaxed_in_r2scan": {"lattice_angstrom": [[0.0, 5.545, 0.0], [-15.682, 0.0, 0.0], [1.103, -1.196, 38.535]], "species": ["Si", "Cu", "Pd", "Pd", "Pd", "Pd", "Pd", "Pd", "Pd", "Pd", "Si", "Si", "Cu", "Si", "Cu", "Ge", "Si", "Cu", "Cu", "Pd", "Cu", "Cu", "Cu", "Cu", "Pd", "Pd", "Pd", "Cu", "Ge", "Si", "Si", "Si", "Pd", "Cu", "Pd", "Ge", "Ge", "Ge", "Pd", "Pd", "Pd", "Ge", "Pd", "Si", "Pd", "Ge", "Ge", "Si", "Pd", "Si", "Si", "Ge", "Ge", "Ge", "Ge", "Si", "Si", "Si", "Si", "Ge", "Ge", "Ge", "Ge", "Si", "Si", "Si", "Si", "Ge", "Ge", "Ge", "Ge", "Si", "Si", "Si", "Si", "Ge", "Ge", "Ge", "Ge", "Si", "Si", "Si", "Si", "Ge", "Ge", "Ge", "Ge", "Si", "Si", "Si", "Si", "Ge", "Ge", "Ge", "Ge", "Si", "Si", "Si", "Si", "Ge", "Ge", "Ge", "Ge", "Si", "Si", "Si", "Si", "Ge", "Ge", "Ge", "Ge", "Si", "Si", "Ge", "Ge", "Ge", "Si", "Ge", "Si", "Ge", "Ge", "Si", "Si", "Ge", "Si", "Si", "Ge", "Ge", "Ge", "Pd", "Ge", "Pd", "Pd", "Pd", "Pd", "Pd", "Pd", "Pd", "Ge", "Si", "Pd", "Si", "Pd", "Pd", "Si", "Cu", "Si", "Si", "Si", "Cu", "Cu", "Cu", "Cu", "Cu", "Cu", "Cu", "Cu", "Si", "Si", "Pd", "Pd", "Pd", "Pd", "Pd", "Pd", "Pd", "Pd", "Pd", "Pd", "Cu", "Cu", "Cu", "Cu", "Cu", "Cu", "Cu", "Cu", "Cu", "Cu", "Pd", "Pd", "Pd", "Pd", "Pd", "Pd", "Pd", "Pd", "Pd", "Pd", "Cu", "Cu", "Cu", "Cu", "Cu", "Cu", "Cu", "Cu", "Cu", "Cu"], "cartesian_positions_angstrom": [[-1.743, 2.69, -16.14], [-4.664, 5.644, -15.981], [-8.104, 2.755, -16.016], [-11.005, 2.66, -15.747], [-4.648, 2.813, -15.738], [-13.959, 2.668, -15.484], [-1.875, 5.338, -15.619], [-8.146, 5.558, -15.898], [-11.083, 5.498, -15.591], [-13.984, 5.468, -15.288], [-6.47, 1.469, -14.78], [-9.496, 4.07, -14.605], [-0.345, 1.554, -14.345], [-12.43, 1.343, -14.107], [-6.178, 4.653, -14.393], [-15.694, 4.036, -14.269], [-3.677, 4.468, -14.189], [-2.844, 1.827, -14.066], [-12.328, 3.817, -13.866], [-7.938, 2.787, -13.3], [-10.468, 2.355, -13.086], [-8.167, 5.502, -13.24], [-10.677, 5.426, -12.891], [-14.217, 2.587, -12.698], [-1.582, 5.258, -12.8], [-5.22, 2.781, -12.959], [-13.256, 5.494, -12.19], [-1.149, 2.649, -12.194], [-6.124, 6.138, -12.022], [-3.237, 3.678, -11.87], [-11.87, 3.611, -11.494], [-15.299, 4.309, -11.35], [-3.466, 1.3, -11.463], [-9.389, 3.829, -11.343], [-15.331, 1.128, -10.821], [-8.983, 1.105, -11.304], [-7.014, 3.16, -10.943], [-12.839, 1.707, -10.286], [-11.06, 5.482, -10.097], [-4.953, 4.537, -10.505], [-1.688, 4.545, -10.07], [-1.799, 1.581, -9.731], [-13.835, 4.822, -9.392], [-9.643, 3.781, -8.979], [-7.003, 1.003, -9.484], [-4.423, 0.983, -9.097], [-9.479, 1.426, -8.6], [-6.074, 2.65, -7.909], [-15.455, 1.273, -8.006], [-13.53, 2.695, -8.133], [-2.035, 2.921, -7.797], [-11.705, 4.238, -7.848], [-15.698, 4.183, -7.846], [-7.65, 4.593, -7.973], [-4.128, 4.159, -7.95], [-11.732, 0.013, -5.872], [-7.86, -0.004, -5.808], [-4.011, -0.009, -5.914], [-0.003, 0.042, -5.852], [-13.68, 1.425, -5.922], [-9.781, 1.385, -5.954], [-5.948, 1.413, -5.84], [-2.03, 1.389, -5.874], [-9.802, 2.772, -3.921], [-5.881, 2.772, -3.921], [-1.96, 2.772, -3.921], [-13.722, 2.772, -3.921], [-11.762, 4.158, -3.921], [-7.841, 4.158, -3.921], [-3.921, 4.158, -3.921], [0.0, 4.158, -3.921], [-7.841, 0.0, -1.96], [-3.921, 0.0, -1.96], [0.0, 0.0, -1.96], [-11.762, 0.0, -1.96], [-9.802, 1.386, -1.96], [-5.881, 1.386, -1.96], [-1.96, 1.386, -1.96], [-13.722, 1.386, -1.96], [-5.881, 2.772, 0.0], [-1.96, 2.772, 0.0], [-13.722, 2.772, 0.0], [-9.802, 2.772, 0.0], [-7.841, 4.158, 0.0], [-3.921, 4.158, 0.0], [0.0, 4.158, 0.0], [-11.762, 4.158, 0.0], [-3.921, 0.0, 1.96], [0.0, 0.0, 1.96], [-11.762, 0.0, 1.96], [-7.841, 0.0, 1.96], [-5.881, 1.386, 1.96], [-1.96, 1.386, 1.96], [-13.722, 1.386, 1.96], [-9.802, 1.386, 1.96], [-1.96, 2.772, 3.921], [-13.722, 2.772, 3.921], [-9.802, 2.772, 3.921], [-5.881, 2.772, 3.921], [-3.921, 4.158, 3.921], [0.0, 4.158, 3.921], [-11.762, 4.158, 3.921], [-7.841, 4.158, 3.921], [0.001, 0.018, 5.862], [-11.762, -0.036, 5.929], [-7.835, 0.012, 5.884], [-3.921, 0.007, 5.883], [-1.97, 1.392, 5.886], [-13.708, 1.376, 5.881], [-9.807, 1.361, 5.844], [-5.869, 1.401, 5.894], [-9.776, 2.733, 7.787], [-5.872, 2.828, 7.834], [-7.849, 4.171, 7.848], [-15.687, 4.15, 7.792], [-11.753, 4.102, 7.924], [-13.734, 2.739, 7.856], [-3.91, 4.22, 7.879], [-1.978, 2.792, 7.841], [-9.787, 1.241, 9.67], [-5.964, 1.524, 9.837], [-15.733, 5.529, 9.785], [-7.742, 5.455, 9.908], [-13.704, 1.276, 9.787], [-3.964, 0.165, 9.827], [-11.746, 5.408, 9.983], [-1.929, 1.524, 9.907], [-9.45, 2.948, 11.442], [-15.855, 3.442, 11.099], [-6.96, 3.458, 11.218], [-4.657, 4.303, 11.673], [-13.681, 2.633, 11.864], [-5.029, 1.914, 12.386], [-2.452, 3.019, 11.996], [-8.713, 5.317, 12.223], [-11.496, 4.408, 12.211], [-14.526, 5.385, 12.274], [-2.695, 0.255, 12.33], [-11.614, 1.382, 12.515], [-7.315, 1.641, 12.877], [-9.48, 1.892, 13.812], [-0.899, 4.47, 13.375], [-0.472, 1.724, 13.437], [-6.213, 5.116, 13.59], [-3.338, 1.78, 14.074], [-3.852, 4.156, 14.1], [-13.326, 4.203, 13.962], [-13.708, 1.591, 14.043], [-9.84, 4.302, 14.127], [-5.748, 2.548, 14.824], [-11.607, 2.868, 14.943], [-11.606, 0.228, 14.81], [-1.837, 3.137, 15.183], [-8.242, 0.062, 15.19], [-1.944, 0.148, 15.114], [-15.1, -0.001, 15.077], [-15.039, 3.097, 15.264], [-5.212, 0.105, 15.651], [-8.35, 2.828, 15.738], [-3.599, 1.61, 16.508], [-13.142, 4.33, 16.422], [-13.283, 1.518, 16.396], [-6.736, 4.209, 16.738], [-10.098, 4.309, 16.598], [-3.575, 4.343, 16.747], [-10.078, 1.496, 16.646], [-0.575, 1.548, 16.89], [-6.825, 1.434, 16.877], [-0.613, 4.364, 17.021], [-14.493, 0.161, 18.227], [-11.821, 0.168, 18.11], [-8.516, 0.091, 18.257], [-5.15, 0.16, 18.279], [-2.124, 0.231, 18.435], [-14.515, 2.92, 18.202], [-11.805, 2.878, 18.079], [-8.518, 2.92, 18.281], [-5.159, 2.881, 18.242], [-2.091, 2.88, 18.436], [-13.114, 4.281, 19.86], [-10.258, 4.286, 19.57], [-6.81, 4.302, 19.684], [-3.724, 4.305, 19.788], [-0.319, 4.305, 19.833], [-13.101, 1.528, 19.894], [-10.214, 1.516, 19.613], [-6.852, 1.532, 19.72], [-3.756, 1.554, 19.834], [-0.297, 1.528, 19.88], [-14.541, 0.075, 21.576], [-11.547, 0.083, 21.316], [-8.611, 0.095, 21.012], [-5.265, 0.147, 21.25], [-2.052, 0.138, 21.137], [-14.519, 2.924, 21.549], [-11.527, 2.929, 21.369], [-8.616, 2.968, 21.011], [-5.275, 2.983, 21.301], [-2.073, 2.931, 21.116]]}}, {"contact_face": "(100)", "contact_strains_percent": [4.0, -1.9], "area_angstrom2": 108.7, "formula": "Cu49Ge62Pd62Si62", "electron_barrier_eV": 0.72, "hole_barrier_eV": 0.31, "interface_energy_J_per_m2": -0.67, "depth_of_the_deepest_atom_whose_bonding_differs_from_the_bulks_angstrom": 5.9, "k_mesh": [4, 2, 1], "largest_force_eV_per_angstrom": 0.078, "relaxation_settled": true, "thickest_mixed_layer_angstrom": 6.0, "contact_atoms": 111, "contact_atoms_over_3.6_angstrom_from_the_semiconductors": 23, "structure_from_the_learned_potential": {"lattice_angstrom": [[-7.841, 5.545, 0.0], [-3.921, -11.089, 0.0], [3.049, 2.244, 36.453]], "species": ["Pd", "Pd", "Pd", "Pd", "Pd", "Pd", "Pd", "Pd", "Pd", "Pd", "Pd", "Pd", "Ge", "Si", "Si", "Si", "Si", "Cu", "Cu", "Cu", "Cu", "Cu", "Cu", "Cu", "Cu", "Ge", "Si", "Cu", "Pd", "Cu", "Pd", "Pd", "Pd", "Ge", "Pd", "Si", "Si", "Cu", "Pd", "Pd", "Ge", "Cu", "Pd", "Si", "Si", "Pd", "Ge", "Pd", "Ge", "Ge", "Pd", "Ge", "Pd", "Si", "Si", "Si", "Si", "Pd", "Si", "Ge", "Ge", "Ge", "Ge", "Ge", "Si", "Si", "Si", "Si", "Si", "Ge", "Ge", "Ge", "Ge", "Ge", "Si", "Si", "Si", "Si", "Si", "Ge", "Ge", "Ge", "Ge", "Ge", "Si", "Si", "Si", "Si", "Si", "Ge", "Ge", "Ge", "Ge", "Ge", "Si", "Si", "Si", "Si", "Si", "Ge", "Ge", "Ge", "Ge", "Ge", "Si", "Si", "Si", "Si", "Si", "Ge", "Ge", "Ge", "Ge", "Ge", "Si", "Si", "Si", "Si", "Si", "Ge", "Ge", "Ge", "Ge", "Ge", "Si", "Si", "Si", "Si", "Si", "Ge", "Ge", "Ge", "Ge", "Ge", "Ge", "Ge", "Ge", "Ge", "Si", "Si", "Si", "Si", "Pd", "Cu", "Ge", "Si", "Pd", "Ge", "Ge", "Pd", "Pd", "Si", "Ge", "Pd", "Ge", "Pd", "Pd", "Pd", "Cu", "Si", "Pd", "Cu", "Si", "Pd", "Si", "Ge", "Pd", "Cu", "Cu", "Cu", "Pd", "Cu", "Cu", "Pd", "Cu", "Ge", "Cu", "Cu", "Cu", "Cu", "Ge", "Ge", "Si", "Ge", "Si", "Si", "Si", "Pd", "Pd", "Pd", "Pd", "Pd", "Pd", "Pd", "Pd", "Pd", "Pd", "Pd", "Pd", "Cu", "Cu", "Cu", "Cu", "Cu", "Cu", "Cu", "Cu", "Cu", "Cu", "Cu", "Cu", "Pd", "Pd", "Pd", "Pd", "Pd", "Pd", "Pd", "Pd", "Pd", "Pd", "Pd", "Pd", "Cu", "Cu", "Cu", "Cu", "Cu", "Cu", "Cu", "Cu", "Cu", "Cu", "Cu", "Cu"], "cartesian_positions_angstrom": [[-7.957, -2.584, -15.533], [-7.136, 0.008, -15.526], [-6.184, 2.739, -15.455], [-2.843, -7.556, -15.058], [-3.358, 2.016, -14.772], [-1.167, -1.839, -15.396], [-4.18, -10.09, -15.368], [-9.162, -5.094, -14.963], [-6.404, -6.178, -14.808], [-2.392, -4.462, -15.338], [-5.092, -3.578, -15.02], [-4.584, -0.431, -14.381], [-8.024, 1.733, -14.152], [-7.137, -4.144, -13.912], [-8.533, -7.177, -14.086], [-4.091, -5.791, -14.218], [-3.196, -2.31, -14.231], [-5.15, -8.147, -13.721], [-7.151, 4.513, -13.81], [-6.669, -1.692, -13.563], [-1.984, -0.018, -13.765], [-8.969, -0.499, -13.667], [-8.968, -2.944, -13.135], [-5.58, 2.009, -13.033], [-9.321, -5.618, -12.293], [-3.198, -9.5, -13.248], [-5.713, -0.156, -12.132], [-5.519, -5.638, -12.154], [-1.405, -2.332, -12.531], [-3.149, -4.28, -12.699], [-6.854, -3.389, -11.645], [-7.702, 1.01, -11.64], [-3.108, -6.883, -12.047], [-8.457, -1.391, -11.306], [-3.504, 3.468, -11.968], [-6.915, 3.442, -11.61], [-5.114, -7.911, -11.365], [-3.537, 0.837, -12.128], [-4.25, -1.941, -11.788], [-8.017, 5.61, -11.53], [-7.569, -5.517, -10.587], [-5.414, 1.939, -10.436], [-9.616, -3.561, -10.506], [-2.304, -0.863, -10.957], [-3.717, -5.709, -10.042], [-2.309, -3.719, -10.186], [-4.984, -3.672, -10.062], [-6.024, -9.516, -10.039], [-7.92, 0.971, -9.193], [-4.356, -0.036, -9.634], [-5.836, 4.499, -9.724], [-11.527, -4.678, -9.194], [-8.057, -4.633, -8.358], [-5.969, 2.506, -8.114], [-9.867, -2.813, -8.113], [-6.106, -2.947, -7.981], [-5.868, -8.337, -8.004], [-1.953, -0.728, -8.645], [-2.008, -2.994, -7.961], [-3.938, -6.88, -7.923], [-7.923, -1.278, -7.95], [-7.9, -7.1, -7.779], [-7.638, 4.155, -7.662], [-4.146, -1.555, -7.608], [-3.937, 0.034, -5.838], [-7.879, -5.56, -5.901], [0.048, 0.072, -5.812], [-3.916, -5.551, -5.922], [-7.839, -0.045, -5.882], [-5.899, -4.191, -5.886], [-5.907, 1.386, -5.907], [-1.944, -4.18, -5.869], [-1.952, 1.426, -5.936], [-9.782, -4.07, -5.953], [-5.881, -8.317, -3.921], [-5.881, -2.772, -3.921], [-9.802, -2.772, -3.921], [-1.96, -2.772, -3.921], [-5.881, 2.772, -3.921], [-3.921, -1.386, -3.921], [-7.841, -6.931, -3.921], [-7.841, 4.158, -3.921], [-3.921, -6.931, -3.921], [-7.841, -1.386, -3.921], [-3.921, -5.545, -1.96], [-3.921, 0.0, -1.96], [-7.841, 0.0, -1.96], [-11.762, -5.545, -1.96], [-7.841, -5.545, -1.96], [-1.96, 1.386, -1.96], [-5.881, -4.158, -1.96], [-9.802, -4.158, -1.96], [-1.96, -4.158, -1.96], [-5.881, 1.386, -1.96], [-1.96, -2.772, 0.0], [-5.881, -8.317, 0.0], [-5.881, 2.772, 0.0], [-9.802, -2.772, 0.0], [-5.881, -2.772, 0.0], [-3.921, -6.931, 0.0], [-3.921, -1.386, 0.0], [-7.841, -1.386, 0.0], [-7.841, 4.158, 0.0], [-7.841, -6.931, 0.0], [-11.762, -5.545, 1.96], [-3.921, -5.545, 1.96], [-7.841, -5.545, 1.96], [-7.841, 0.0, 1.96], [-3.921, 0.0, 1.96], [-1.96, -4.158, 1.96], [-1.96, 1.386, 1.96], [-5.881, 1.386, 1.96], [-9.802, -4.158, 1.96], [-5.881, -4.158, 1.96], [-9.802, -2.772, 3.921], [-1.96, -2.772, 3.921], [-5.881, -2.772, 3.921], [-5.881, 2.772, 3.921], [-5.881, -8.317, 3.921], [-7.841, 4.158, 3.921], [-3.921, -6.931, 3.921], [-7.841, -6.931, 3.921], [-7.841, -1.386, 3.921], [-3.921, -1.386, 3.921], [-7.808, -0.004, 5.893], [-0.002, -0.031, 5.959], [-3.933, 0.026, 5.858], [-7.874, -5.548, 5.882], [-3.922, -5.57, 5.889], [-9.824, -4.162, 5.821], [-1.961, -4.21, 5.826], [-5.886, -4.192, 5.913], [-5.872, 1.427, 5.9], [-1.955, 1.404, 5.959], [-3.845, -6.96, 7.848], [-4.026, -1.486, 7.701], [-7.726, -1.496, 7.766], [-7.853, 4.18, 8.023], [-6.038, 2.533, 8.05], [-1.947, -2.742, 7.714], [-5.832, -8.468, 8.101], [-5.875, -2.997, 8.02], [-6.035, -6.242, 8.95], [-2.434, -1.573, 9.796], [-8.342, -6.536, 8.046], [-9.762, -2.883, 7.871], [-7.253, 0.648, 9.04], [-9.8, -4.883, 9.293], [-4.8, 0.144, 9.447], [-4.012, 2.622, 9.588], [-9.339, -1.287, 9.71], [-5.033, -9.356, 10.107], [-3.911, -5.544, 10.211], [-7.89, 5.168, 10.303], [-1.906, -4.146, 9.626], [-5.773, -3.753, 10.248], [-5.845, -7.442, 11.568], [-10.62, -3.26, 11.179], [-2.919, 0.541, 11.0], [-8.077, -3.109, 10.844], [-7.885, -5.493, 11.007], [-5.902, 1.446, 11.197], [-9.465, -7.271, 11.183], [-6.605, -1.172, 11.116], [-4.329, -2.128, 11.172], [-8.29, 0.942, 11.568], [-2.327, -1.562, 12.42], [-7.844, -8.846, 12.434], [-10.363, -5.392, 12.479], [-4.914, -9.775, 12.45], [-7.398, 3.188, 12.466], [-8.891, -1.454, 12.389], [-3.481, -6.646, 12.31], [-4.022, -4.114, 12.605], [-4.7, -0.242, 12.652], [-6.168, -5.251, 12.991], [-8.355, -4.052, 13.176], [-8.823, -6.868, 13.528], [-1.395, -3.638, 13.682], [-2.862, 0.591, 13.983], [-6.77, -1.424, 13.675], [-0.366, -0.552, 14.001], [-10.675, -3.082, 13.732], [-5.946, 1.588, 13.85], [-6.243, -7.919, 13.958], [-4.03, -2.202, 14.084], [-2.088, -5.847, 14.177], [-6.014, -3.414, 14.881], [-8.751, -2.294, 15.034], [-9.894, -5.006, 15.147], [-4.723, -9.432, 15.072], [-7.768, 0.378, 15.206], [-4.153, 2.442, 15.328], [-7.157, -5.936, 15.223], [-4.294, -6.686, 14.797], [-5.017, -0.368, 15.302], [-7.066, 3.227, 15.324], [-2.147, -1.545, 15.335], [-3.269, -4.158, 15.321], [-6.094, 1.475, 16.962], [-2.87, 0.544, 16.665], [-7.99, 5.199, 16.687], [-6.948, -1.478, 16.869], [-4.207, -2.323, 16.778], [-8.99, 2.136, 16.729], [-7.993, -4.056, 16.845], [-5.144, -5.148, 16.732], [-9.936, -0.511, 16.639], [-9.104, -6.824, 16.88], [-5.924, -7.716, 16.648], [-10.776, -2.95, 16.606], [-4.868, -0.37, 18.186], [-2.098, -1.436, 18.162], [-7.274, 3.347, 18.256], [-5.947, -3.327, 18.27], [-3.136, -4.221, 18.165], [-8.113, 0.415, 18.299], [-6.98, -6.031, 18.236], [-4.015, -6.862, 18.284], [-9.084, -2.206, 18.349], [-3.913, 2.331, 18.142], [-4.89, -9.528, 18.045], [-10.055, -4.875, 18.253], [-6.121, 1.476, 19.541], [-2.749, 0.528, 19.635], [-8.158, 5.356, 19.735], [-6.896, -1.392, 19.518], [-3.999, -2.35, 19.676], [-9.174, 2.179, 19.806], [-7.915, -4.094, 19.645], [-4.98, -5.036, 19.854], [-10.125, -0.3, 19.993], [-9.079, -6.964, 19.456], [-5.849, -7.944, 19.745], [-11.201, -3.142, 19.994]]}, "structure_relaxed_in_r2scan": {"lattice_angstrom": [[-7.841, 5.545, 0.0], [-3.921, -11.089, 0.0], [3.111, 2.099, 36.428]], "species": ["Pd", "Pd", "Pd", "Pd", "Pd", "Pd", "Pd", "Pd", "Pd", "Pd", "Pd", "Pd", "Ge", "Si", "Si", "Si", "Si", "Cu", "Cu", "Cu", "Cu", "Cu", "Cu", "Cu", "Cu", "Ge", "Si", "Cu", "Pd", "Cu", "Pd", "Pd", "Pd", "Ge", "Pd", "Si", "Si", "Cu", "Pd", "Pd", "Ge", "Cu", "Pd", "Si", "Si", "Pd", "Ge", "Pd", "Ge", "Ge", "Pd", "Ge", "Pd", "Si", "Si", "Si", "Si", "Pd", "Si", "Ge", "Ge", "Ge", "Ge", "Ge", "Si", "Si", "Si", "Si", "Si", "Ge", "Ge", "Ge", "Ge", "Ge", "Si", "Si", "Si", "Si", "Si", "Ge", "Ge", "Ge", "Ge", "Ge", "Si", "Si", "Si", "Si", "Si", "Ge", "Ge", "Ge", "Ge", "Ge", "Si", "Si", "Si", "Si", "Si", "Ge", "Ge", "Ge", "Ge", "Ge", "Si", "Si", "Si", "Si", "Si", "Ge", "Ge", "Ge", "Ge", "Ge", "Si", "Si", "Si", "Si", "Si", "Ge", "Ge", "Ge", "Ge", "Ge", "Si", "Si", "Si", "Si", "Si", "Ge", "Ge", "Ge", "Ge", "Ge", "Ge", "Ge", "Ge", "Ge", "Si", "Si", "Si", "Si", "Pd", "Cu", "Ge", "Si", "Pd", "Ge", "Ge", "Pd", "Pd", "Si", "Ge", "Pd", "Ge", "Pd", "Pd", "Pd", "Cu", "Si", "Pd", "Cu", "Si", "Pd", "Si", "Ge", "Pd", "Cu", "Cu", "Cu", "Pd", "Cu", "Cu", "Pd", "Cu", "Ge", "Cu", "Cu", "Cu", "Cu", "Ge", "Ge", "Si", "Ge", "Si", "Si", "Si", "Pd", "Pd", "Pd", "Pd", "Pd", "Pd", "Pd", "Pd", "Pd", "Pd", "Pd", "Pd", "Cu", "Cu", "Cu", "Cu", "Cu", "Cu", "Cu", "Cu", "Cu", "Cu", "Cu", "Cu", "Pd", "Pd", "Pd", "Pd", "Pd", "Pd", "Pd", "Pd", "Pd", "Pd", "Pd", "Pd", "Cu", "Cu", "Cu", "Cu", "Cu", "Cu", "Cu", "Cu", "Cu", "Cu", "Cu", "Cu"], "cartesian_positions_angstrom": [[-8.071, -2.425, -15.452], [-7.136, 0.162, -15.397], [-6.283, 2.938, -15.46], [-2.977, -7.42, -15.132], [-3.345, 2.111, -14.985], [-1.222, -1.736, -15.428], [-4.191, -9.929, -15.361], [-9.205, -5.13, -15.098], [-6.474, -6.065, -14.924], [-2.47, -4.357, -15.357], [-5.169, -3.458, -14.773], [-4.508, -0.482, -14.404], [-8.139, 1.883, -14.124], [-7.346, -4.047, -13.947], [-8.538, -7.168, -14.075], [-4.17, -5.703, -14.245], [-3.079, -2.313, -14.07], [-5.426, -7.97, -13.473], [-7.242, 4.654, -13.763], [-6.749, -1.487, -13.407], [-1.858, 0.058, -13.749], [-9.115, -0.462, -13.68], [-9.209, -2.889, -13.13], [-5.596, 1.891, -13.217], [-9.341, -5.319, -12.421], [-3.54, -9.4, -13.073], [-5.349, -0.121, -12.026], [-5.692, -5.439, -12.437], [-1.303, -2.378, -12.26], [-3.031, -4.314, -12.71], [-7.047, -3.326, -11.646], [-7.576, 0.818, -11.833], [-3.348, -6.846, -12.093], [-8.75, -1.328, -11.251], [-3.865, 3.717, -11.795], [-6.645, 3.474, -11.706], [-5.461, -7.51, -11.069], [-3.355, 1.396, -12.485], [-4.281, -2.19, -11.801], [-7.92, 5.519, -11.33], [-7.73, -5.328, -10.446], [-5.594, 1.778, -10.327], [-9.801, -3.526, -10.424], [-2.509, -0.487, -11.551], [-3.984, -5.856, -9.923], [-2.336, -4.116, -10.18], [-5.218, -3.831, -10.03], [-6.129, -9.506, -10.064], [-7.886, 0.729, -9.338], [-4.269, -0.086, -9.66], [-5.838, 4.407, -9.646], [-11.676, -4.655, -9.054], [-8.119, -4.617, -8.199], [-5.93, 2.546, -8.057], [-9.819, -2.774, -8.078], [-5.964, -2.882, -7.917], [-5.825, -8.392, -7.964], [-1.9, -1.189, -9.37], [-1.918, -3.134, -8.052], [-3.919, -6.948, -7.798], [-7.841, -1.325, -7.905], [-7.853, -7.111, -7.711], [-7.794, 4.094, -7.758], [-3.942, -1.567, -7.695], [-3.885, -0.005, -5.868], [-7.838, -5.553, -5.853], [0.027, 0.006, -5.866], [-3.891, -5.538, -5.882], [-7.81, -0.049, -5.869], [-5.869, -4.186, -5.866], [-5.865, 1.36, -5.912], [-1.907, -4.179, -5.88], [-1.939, 1.395, -5.914], [-9.794, -4.116, -5.948], [-5.881, -8.317, -3.921], [-5.881, -2.772, -3.921], [-9.802, -2.772, -3.921], [-1.96, -2.772, -3.921], [-5.881, 2.772, -3.921], [-3.921, -1.386, -3.921], [-7.841, -6.931, -3.921], [-7.841, 4.158, -3.921], [-3.921, -6.931, -3.921], [-7.841, -1.386, -3.921], [-3.921, -5.545, -1.96], [-3.921, 0.0, -1.96], [-7.841, 0.0, -1.96], [-11.762, -5.545, -1.96], [-7.841, -5.545, -1.96], [-1.96, 1.386, -1.96], [-5.881, -4.158, -1.96], [-9.802, -4.158, -1.96], [-1.96, -4.158, -1.96], [-5.881, 1.386, -1.96], [-1.96, -2.772, 0.0], [-5.881, -8.317, 0.0], [-5.881, 2.772, 0.0], [-9.802, -2.772, 0.0], [-5.881, -2.772, 0.0], [-3.921, -6.931, 0.0], [-3.921, -1.386, 0.0], [-7.841, -1.386, 0.0], [-7.841, 4.158, 0.0], [-7.841, -6.931, 0.0], [-11.762, -5.545, 1.96], [-3.921, -5.545, 1.96], [-7.841, -5.545, 1.96], [-7.841, 0.0, 1.96], [-3.921, 0.0, 1.96], [-1.96, -4.158, 1.96], [-1.96, 1.386, 1.96], [-5.881, 1.386, 1.96], [-9.802, -4.158, 1.96], [-5.881, -4.158, 1.96], [-9.802, -2.772, 3.921], [-1.96, -2.772, 3.921], [-5.881, -2.772, 3.921], [-5.881, 2.772, 3.921], [-5.881, -8.317, 3.921], [-7.841, 4.158, 3.921], [-3.921, -6.931, 3.921], [-7.841, -6.931, 3.921], [-7.841, -1.386, 3.921], [-3.921, -1.386, 3.921], [-7.795, -0.018, 5.9], [-0.01, -0.033, 5.955], [-3.916, 0.03, 5.846], [-7.848, -5.534, 5.85], [-3.898, -5.558, 5.881], [-9.826, -4.177, 5.81], [-1.931, -4.198, 5.826], [-5.863, -4.196, 5.899], [-5.863, 1.418, 5.903], [-1.946, 1.418, 5.969], [-3.896, -6.955, 7.838], [-4.033, -1.511, 7.66], [-7.732, -1.545, 7.764], [-7.838, 4.203, 8.022], [-6.02, 2.583, 8.017], [-1.942, -2.729, 7.725], [-5.845, -8.5, 8.15], [-5.862, -3.027, 8.0], [-6.049, -6.268, 9.021], [-2.404, -1.441, 9.747], [-8.31, -6.568, 7.974], [-9.816, -2.892, 7.852], [-7.193, 0.648, 8.938], [-9.773, -4.932, 9.231], [-4.735, 0.075, 9.479], [-4.056, 2.583, 9.542], [-9.361, -1.303, 9.663], [-4.976, -9.386, 10.117], [-3.885, -5.49, 10.182], [-7.838, 5.132, 10.358], [-1.818, -4.225, 9.554], [-5.77, -3.752, 10.254], [-6.028, -7.501, 11.584], [-10.548, -3.309, 11.138], [-2.904, 0.644, 11.062], [-8.07, -3.064, 10.819], [-7.96, -5.414, 11.082], [-5.915, 1.47, 11.084], [-9.506, -7.237, 11.087], [-6.649, -1.143, 11.072], [-4.334, -2.1, 11.117], [-8.28, 0.982, 11.551], [-2.378, -1.559, 12.377], [-7.994, -8.856, 12.488], [-10.364, -5.37, 12.544], [-4.861, -9.71, 12.453], [-7.332, 3.172, 12.503], [-8.966, -1.44, 12.347], [-3.607, -6.733, 12.275], [-4.027, -4.119, 12.588], [-4.77, -0.248, 12.619], [-6.174, -5.258, 12.98], [-8.309, -4.037, 13.295], [-8.755, -6.805, 13.512], [-1.408, -3.61, 13.666], [-2.887, 0.578, 13.904], [-6.851, -1.465, 13.649], [-0.408, -0.571, 13.934], [-10.673, -3.13, 13.723], [-5.986, 1.542, 13.91], [-6.244, -7.921, 13.955], [-4.024, -2.234, 14.07], [-2.144, -5.82, 14.084], [-6.015, -3.356, 14.973], [-8.841, -2.234, 15.061], [-9.914, -5.024, 15.187], [-4.765, -9.492, 15.077], [-7.819, 0.404, 15.229], [-4.144, 2.43, 15.305], [-7.102, -5.939, 15.24], [-4.213, -6.806, 14.869], [-5.062, -0.432, 15.279], [-7.048, 3.259, 15.326], [-2.148, -1.55, 15.301], [-3.265, -4.179, 15.328], [-6.058, 1.494, 16.944], [-2.918, 0.512, 16.609], [-8.028, 5.178, 16.69], [-6.964, -1.458, 16.859], [-4.157, -2.309, 16.788], [-9.012, 2.167, 16.736], [-8.009, -4.064, 16.814], [-5.114, -5.179, 16.736], [-9.947, -0.476, 16.678], [-9.072, -6.888, 16.875], [-5.926, -7.748, 16.665], [-10.817, -3.007, 16.647], [-4.877, -0.367, 18.188], [-2.111, -1.397, 18.165], [-7.283, 3.342, 18.248], [-5.941, -3.32, 18.226], [-3.154, -4.208, 18.185], [-8.072, 0.454, 18.296], [-6.986, -6.041, 18.205], [-4.016, -6.894, 18.288], [-9.073, -2.2, 18.297], [-3.854, 2.276, 18.169], [-4.954, -9.586, 18.079], [-10.072, -4.947, 18.204], [-6.045, 1.506, 19.541], [-2.783, 0.466, 19.75], [-8.2, 5.324, 19.796], [-6.898, -1.405, 19.504], [-4.001, -2.28, 19.666], [-9.197, 2.234, 19.774], [-7.961, -4.093, 19.57], [-5.022, -5.066, 19.768], [-10.052, -0.308, 19.926], [-9.058, -7.039, 19.437], [-5.858, -7.967, 19.773], [-11.098, -3.208, 19.893]]}}], "notes_on_the_results": {"notes": ["in all of its cells the two crystals have mixed, so the interface isn't abrupt: the barrier there is that of the mixed layer found, and not of the contact's own crystal and face, and the interface energy includes the heat of that reaction, as far as this thin cell and short search let it go", "the search could add or remove atoms at the chemical potentials given, as if from a reservoir, and the interface energy includes what that gained; had the two crystals been their only source, with pure elements left over, the same cells would give −0.64 J/m², or less if those elements reacted in turn"]}, "run_times": ["structure search with the learned potential PET-MAD, 6 runs (98 to 235 atoms): 615 to 2,792 s each on 16 vCPUs (AMD EPYC).", "r²SCAN relaxation in our DFT code, 2 runs (152 to 199 atoms): 163 to 1,106 s each on 16 vCPUs (AMD EPYC, Intel Xeon).", "r²SCAN single point in our DFT code (152 atoms): 879 s on 16 vCPUs (AMD EPYC).", "r²SCAN single point in our DFT code, 2 runs (199 to 235 atoms): 215 to 286 s each on 60 vCPUs (AMD EPYC).", "r²SCAN relaxation in our DFT code (235 atoms): 417 s on 60 vCPUs (AMD EPYC)."]}